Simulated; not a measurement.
{"formula": "Ce3Au6Sn5", "space_group": "Pmmn", "property": "Mössbauer parameters", "of": {"nucleus": "119Sn"}, "method": {"name": "r²SCAN", "program": "dft", "known_error": "In our tests its isomer shifts missed 27 measured ones by 0.12 mm/s on average, and its splittings were typically a quarter off, and too large for tin(II)."}, "notes": ["The parameters are for atoms at rest. Velocities are for the γ ray of 23.87 keV. The splitting has the sign of eQVzz, for the excited level's tabulated quadrupole moment Q of −132 mb (Stone, IAEA, INDC(NDS)-0833, 2021). A site's number counts its element's sites in the structure's order.", "The hyperfine field rests on the calculated magnetic order, leaves out its orbital and dipolar parts, and isn't given as a value. At Sb in Pd₂MnSb it was 15% too large (Phys. Rev. C 13, OSTI 7362589).", "The isomer shift is against CaSnO₃ or SnO₂, from the density at the nucleus by a straight line that is fitted to the measured shifts of 27 sites. How well it ranks similar crystals hasn't been tested.", "Spin–orbit coupling is left out, which can move the gradients at and beside Ce, Au and Sn. In our tests it moved some heavy elements' by next to nothing, and Bi's in Bi₂Se₃ by over half.", "The gradients are those of the magnetic state, whose order, uneven filling of the orbitals or slight distortion can give a site a gradient or an asymmetry that the structure's symmetry forbids.", "A range runs over a site's atoms, which the magnetic state makes differ.", "The remaining notes are on the crystal's structure and ground state.", "r²SCAN leaves the 4f electron of trivalent Ce at the Fermi level, which can make an insulator a metal. A partly filled 4f shell has several states in r²SCAN, and a calculation can end in one that is up to 0.1 eV per atom above the lowest.", "r²SCAN can give a metal moments that are too large, or that the real one lacks, and can choose the wrong order."], "caution": "The crystal's structure or ground state is in some doubt; see the notes after the results.", "values": {"sites": {"Sn1": {"isomer_shift_mm_per_s": 2.07, "quadrupole_splitting_mm_per_s": -1.22, "Vzz_1e21_V_per_m2": 13.6, "asymmetry": 0.73, "Vzz_axis": "along c", "contact_hyperfine_field_T": null}, "Sn2": {"isomer_shift_mm_per_s": 2.0, "quadrupole_splitting_mm_per_s": -1.62, "Vzz_1e21_V_per_m2": 17.8, "asymmetry": 0.8, "Vzz_axis": "at 74° to its shortest bond (to Au)", "contact_hyperfine_field_T": null}, "Sn3": {"isomer_shift_mm_per_s": 1.71, "quadrupole_splitting_mm_per_s": -0.39, "Vzz_1e21_V_per_m2": 4.54, "asymmetry": {"from": 0.51, "to": 0.56}, "Vzz_axis": "towards a neighbouring Au", "contact_hyperfine_field_T": null}}, "mean_isomer_shift_mm_per_s": 1.9}, "structure": {"origin_choice": 2, "cell": {"a": 4.611, "b": 13.76, "c": 10.293}, "sites": [["Ce", "2a", 0.25, 0.25, 0.2435], ["Ce", "4e", 0.25, 0.5656, 0.2463], ["Au", "2b", 0.25, 0.75, 0.0374], ["Au", "2b", 0.25, 0.75, 0.438], ["Au", "4e", 0.25, 0.1037, 0.9758], ["Au", "4e", 0.25, 0.5892, 0.6188], ["Sn", "2a", 0.25, 0.25, 0.7773], ["Sn", "4e", 0.25, 0.1079, 0.5249], ["Sn", "4e", 0.25, 0.5874, 0.8785]], "relaxed_in": "r²SCAN", "starting_structure": "a calculated one from the Materials Project"}, "ground_state": {"method": "r²SCAN", "program": "dft", "energy_above_hull_meV_per_atom": 0, "magnetic_order": "ferrimagnetic", "kind_of_order_is_decided_in_this_method": false}, "notes_on_the_results": {"notes": ["At Sn1 the calculation gives a contact hyperfine field of +1.8 T, counted as positive along the crystal's net spin moment.", "At Sn2 the calculation gives a contact hyperfine field of −2.2 to +0.3 T, counted as positive along the crystal's net spin moment.", "At Sn3 the calculation gives a contact hyperfine field of −3.7 to −0.2 T, counted as positive along the crystal's net spin moment.", "By Löwdin's projections, Sn1's valence shell holds 1.51 s and 2.84 p electrons, of which the p orbital along the axis of Vzz holds 0.85 electrons, and the two across it 0.99 each on average; Sn2's valence shell holds 1.52 s and 2.97 p electrons, of which the p orbital along the axis of Vzz holds 0.84 electrons, and the two across it 1.06 each on average; Sn3's valence shell holds 1.45 s and 3.17 p electrons, of which the p orbital along the axis of Vzz holds 1.02 electrons, and the two across it 1.08 each on average. These counts move charge from anions to cations, so they compare only between sites with like neighbours, and to about 0.03 electron. In our tests such counts followed large changes of a gradient, but not always those of about 10%. In a few test crystals an s electron was worth about +3.6 mm/s of shift, and a p electron −0.4.", "The remaining notes are on the crystal's structure and ground state.", "The magnetic order is undecided, since the lowest states are too close to rank with confidence."]}, "run_times": {"this_property": ["r²SCAN single point with electric field gradients, with its SCF unconverged, 2 runs (28 atoms, spin-polarised): 26 min (84 k-points) and 40 min (162 k-points) on 16 vCPUs (Intel Xeon).", "r²SCAN single point with electric field gradients, 2 runs (28 atoms, spin-polarised): 25 min (84 k-points) and 29 min (162 k-points) on 16 vCPUs (Intel Xeon).", "r²SCAN single point (28 atoms, 144 k-points, spin-polarised): 17 min on 32 vCPUs (AMD EPYC).", "Together these used 41 vCPU-hours."]}}